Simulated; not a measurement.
{"formula": "Sr4CeTh3P8", "space_group": "R-3m", "property": "effective masses", "method": {"name": "r²SCAN+rVV10 without spin–orbit coupling or phonons, as the bare bands' conductivity masses, averaged over each edge's carriers at 300 K", "program": "The DFT code and BoltzTraP2 26.3.1"}, "notes": ["A carrier's mass is the harmonic mean over directions.", "The distance to the next band is the least at one k-point, among the states within 0.1 eV of the edge.", "A density-of-states mass gives the effective density of states at 300 K, and can lie under the conductivity mass where a band isn't parabolic.", "Spin–orbit coupling splits a degenerate valence top, and can make the holes' density-of-states mass lighter.", "The calculated cell is nearly 4 copies of a smaller one. That folds the bands, so the next band can be the same one, brought from another wavevector.", "In reality an actinide's 5f bands are much changed by spin–orbit coupling and by correlation, which are left out, so the figures for any edge that is made of them are only a rough guide.", "The remaining notes are on the crystal's structure and ground state.", "r²SCAN leaves the 4f electron of trivalent Ce at the Fermi level, which can make an insulator a metal. A partly filled 4f shell has several states in r²SCAN, and a calculation can end in one that is up to 0.1 eV per atom above the lowest."], "caution": "Some of these results are doubtful; see the notes after them.", "values": {"electron_mass_mₑ": 20, "electron_masses_by_direction_mₑ": {"in the ab plane": 20, "along c": 20}, "electron_density_of_states_mass_mₑ": 16, "effective_density_of_conduction_states_at_300_K_per_cm3": 1.6e+21, "distance_to_the_next_conduction_band_eV": 0.0, "hole_mass_mₑ": 0.73, "hole_masses_by_direction_mₑ": {"in the ab plane": 0.64, "along c": 1.0}, "hole_density_of_states_mass_mₑ": 1.2, "effective_density_of_valence_states_at_300_K_per_cm3": 3.4e+19, "distance_to_the_next_valence_band_eV": 0.0}, "structure": {"cell": {"a": 8.484, "c": 20.965}, "sites": [["Sr", "3a", 0, 0, 0], ["Sr", "9e", 0.5, 0, 0], ["Ce", "3b", 0, 0, 0.5], ["Th", "9d", 0.5, 0, 0.5], ["P", "6c", 0, 0, 0.242], ["P", "18h", 0.165, 0.835, 0.5743]], "relaxed_in": "r²SCAN+rVV10", "starting_structure": "a calculated one from the Alexandria database"}, "ground_state": {"method": "r²SCAN+rVV10", "program": "dft", "energy_above_hull_meV_per_atom": 1, "magnetic_order": "none"}, "notes_on_the_results": {"notes": ["Two bands meet at the valence top, to within 5 meV.", "The conduction band may be cerium's 4f, which r²SCAN misplaces.", "The remaining notes are on the crystal's structure and ground state.", "At its size, the gap in r²SCAN+rVV10 is typically 20 to 40% too narrow, by our tests, and can be under half the real one.", "Its Ce comes out tetravalent, with no moment, which is doubtful in a compound without N, O, F or Cl: in our tests Ce was trivalent in all 30 such compounds that had a gap and a measured structure, though most of their formulas ask for that. So the real crystal, if it exists, may have moments on Ce, and then a narrower gap or none, whatever the method's usual error."], "on_the_method": {"known_error": "We have no test on bands as narrow as its electrons', whose masses depend strongly on the functional, and whose real carriers often hop as small polarons."}}, "run_times": {"this_property": ["r²SCAN+rVV10 single point with band energies, 6 runs (16 atoms, 4×4×4 k-mesh): from 11 s (bands at 19 k-points) to 46 s (bands at 320 k-points) on 16 vCPUs (Intel Xeon), summing to 2.9 min.", "r²SCAN+rVV10 single point with band energies (16 atoms, 4×4×4 k-mesh, bands at 1 k-point): 26 s on 4 vCPUs (Intel Xeon).", "BoltzTraP2, band interpolation and Boltzmann transport (16 atoms, 19 bands, 451 irreducible k-points): 13 s on 4 vCPUs (AMD EPYC).", "Together these used 48 vCPU-minutes."]}}